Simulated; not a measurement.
{"formula": "MgRh4Si6", "space_group": "I-42m", "property": "relaxed structure and formation energy", "method": {"name": "r²SCAN", "program": "dft", "known_error": "On alloys and other crystals with few anions or none in our tests, it missed measured formation enthalpies by 0.05 eV per atom and volumes by 1.5% on average. Its competing phases and elements may have used any of our builds. Put on one zero, their energies agreed within 0.13 meV per atom in nine of ten, but about one magnetic run in fifty ended in another state."}, "notes": ["A learned potential took the relaxation's first steps, and DFT finished it. No distortion of lower symmetry was looked for, except any that an order of spins or orbitals brings, so the crystal may be unstable against one.", "The hull is built from a list of measured and predicted phases of these elements, in the same method. Most of those were relaxed by a learned potential and then loosely by DFT, which in a few left the potential's cell as it was.", "In our tests the cohesive energies of 22 transition metals missed by 0.4 eV per atom on average, and a compound carries its elements' errors in proportion.", "The states at the Fermi level are averaged over about 0.1 eV.", "A label such as Si1 counts that element's sites, in the structure's order.", "The formation energy is relative to hcp Mg, fcc Rh and diamond Si.", "Our list of phases has no other structure of this formula, so none was compared."], "structure": {"cell": {"a": 6.256, "c": 8.792}, "sites": [["Mg", "2a", 0, 0, 0], ["Rh", "8i", 0.1908, 0.1908, 0.417], ["Si", "4c", 0, 0.5, 0], ["Si", "8i", 0.1575, 0.1575, 0.7017]], "relaxed_in": "r²SCAN", "before_relaxation": {"source": "a guess, made by putting other elements into a known structure and scaling its cell", "space_group": "I-42m", "cell": {"a": 6.242, "c": 8.827}, "sites": [["Mg", "2a", 0, 0, 0], ["Rh", "8i", 0.1857, 0.1857, 0.425], ["Si", "4c", 0, 0.5, 0], ["Si", "8i", 0.1613, 0.1613, 0.7085]]}}, "values": {"formation_energy_eV_per_atom": -0.598, "energy_above_hull_meV_per_atom": 76, "cohesive_energy_eV_per_atom": 5.28, "band_gap_eV": 0.0, "states_at_fermi_level_per_eV_per_atom": 0.11, "unenhanced_sommerfeld_coefficient_mJ_per_K2_per_mol_of_atoms": 0.26, "density_g_per_cm3": 5.83, "volume_Å3_per_atom": 15.64, "magnetic_order": "none", "dimensions_of_bonding": 3, "is_polar": false, "nearest_neighbours_Å": {"Rh–Si": 2.32, "Mg–Rh": 2.83}, "neighbours": {"Mg": "4 Rh at 2.83 Å and 8 Si (4 at 2.97 and 4 at 3.13 Å) [4 more Si at 3.51 Å]", "Rh": "6 Si at 2.32 to 2.52 Å, 2 Rh at 2.80 Å and 1 Mg at 2.83 Å", "Si1": "4 Rh at 2.39 Å, 4 Si at 2.95 Å and 2 Mg at 3.13 Å", "Si2": "4 Rh (1 at 2.32, 2 at 2.43 and 1 at 2.52 Å), 3 Si (1 at 2.79 and 2 at 2.95 Å) and 1 Mg at 2.97 Å [1 more Mg at 3.51 Å]"}, "lowest_mixture_of_other_formulas": [{"formula": "Rh3Si4", "space_group": "Pnma", "share_of_atoms": 0.636, "formation_energy_eV_per_atom": -0.739, "structure_is_from": "the Materials Project"}, {"formula": "MgRhSi", "space_group": "Pnma", "share_of_atoms": 0.273, "formation_energy_eV_per_atom": -0.745, "structure_is_from": "OQMD"}, {"formula": "Si", "share_of_atoms": 0.091}], "energy_above_that_mixture_meV_per_atom": 76}, "notes_on_the_results": {"notes": ["No lower state came from starting with parallel spins."]}, "run_times": {"relaxation_and_ground_state": ["The learned potential PET-MAD, first guess at the structure, which DFT may not use (11 atoms): 17 s on 4 vCPUs (Intel Xeon).", "r²SCAN single point, 5 runs (11 atoms): from 7 s (192 k-points, light settings) to 25 s (8×8×8 k-mesh) on 4 vCPUs (Intel Xeon), summing to 77 s.", "r²SCAN relaxation (11 atoms, 6×6×6 k-mesh, 6 steps): 10 s on 16 vCPUs (Intel Xeon).", "r²SCAN single point with band energies (11 atoms, 7×7×7 k-mesh, bands at 145 k-points): 13 s on 16 vCPUs (Intel Xeon).", "Together these used 12 vCPU-minutes."]}}